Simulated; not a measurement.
{"formula": "AgNO3", "space_group": "R3c", "property": "vacancy", "of": {"defect": "O vacancy", "charge": 0}, "method": {"name": "r²SCAN supercell, relaxed in a fixed cell", "program": "dft", "known_error": "In 25 pure metals the vacancy's energy was 0.3 eV from the measured one on average and up to 1.1 eV off, and O's in twelve oxides 0.8 eV and up to 1.9; no alloy or metallic compound was checked, and of magnetic compounds only two oxides, whose O vacancies were 0.3 and 0.9 eV too high."}, "notes": ["It is in a supercell of 80 atoms that repeats every 10.3 Å.", "In the compound the chemical potential of O is at most its element's, and wherever it is lower, the vacancy costs less by as much.", "Only the neutral defect was calculated, though in a crystal with a gap a charged one may cost less.", "The remaining notes are on the crystal's structure and ground state.", "r²SCAN puts Cu's and Ag's filled d levels too high, so such a compound's gap is typically 0.8 to 1.5 eV too narrow, and can close."], "structure": {"cell": {"a": 5.155, "c": 16.388}, "sites": [["Ag", "6a", 0, 0, 0], ["N", "6a", 0, 0, 0.2246], ["O", "18b", 0.1263, 0.3981, 0.3907]], "relaxed_in": "r²SCAN", "starting_structure": "a calculated one from the Materials Project"}, "values": {"formation_energy_with_its_atom_put_in_its_element_eV": 1.19, "the_same_with_no_atom_moved_eV": 1.46, "element_as": "O₂ molecules", "change_of_net_moment_muB": 0.0}, "ground_state": {"method": "r²SCAN", "program": "dft", "energy_above_hull_meV_per_atom": 0, "magnetic_order": "none"}, "notes_on_the_results": {"notes": ["Relaxing moves the nearest atom, N, by 0.44 Å inwards. The distances that shorten by 0.4 Å or more, to under 3.6 Å, are 1 Ag–N from 3.47 to 2.48 Å, 1 Ag–O from 3.11 to 2.46 Å, 1 Ag–Ag from 4.04 to 3.54 Å, 1 Ag–O from 4.38 to 3.30 Å, 2 Ag–O from 3.89 to 3.33 Å and 1 N–O from 4.04 to 3.60 Å. Further out, 1 Ag and 1 O move by 0.7 to 0.8 Å.", "The crystal's gap in r²SCAN is 2.22 eV, and the vacancy leaves no level deep in it, and no free electrons or holes. Its filled levels lie in the valence band or near it, so any electrons that it frees lie that low, which doesn't rule out a deep donor.", "A learned potential (PET-OMat) gave DFT its first guess. It also pushed the atoms around this vacancy to look for other minima, and the lowest that it reached in that way led DFT to the same energy as another starting structure. From the undistorted crystal, DFT reached the same energy."]}, "run_times": {"this_property": ["The learned potential PET-OMat, relaxations of a supercell with a vacancy (79 atoms, 1 defect position): 4.0 min on 16 vCPUs (AMD EPYC).", "r²SCAN relaxation in a fixed cell, 4 runs (2×2×2 k-mesh): from 34 s (79 atoms, 10 steps) to 1.8 min (79 atoms, 18 steps) on 16 vCPUs, summing to 4.0 min.", "r²SCAN single point, 8 runs (79 atoms): from 21 s (2×2×2 k-mesh) to 46 s (2×2×2 k-mesh, spin-polarised) on 16 vCPUs, summing to 4.3 min.", "r²SCAN single point, 2 runs (10 atoms): 3 s (4×4×4 k-mesh) and 7 s (128 k-points) on 4 vCPUs (AMD EPYC).", "Together these used 3.3 vCPU-hours.", "Its runs, timed or not, include those on the perfect crystal, but not any shared ones behind its element's energy."]}}